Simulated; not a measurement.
{"step": "SiBr3CH3* → SiBr2CH3* + Br*", "face": "tetragonal MoSi₂(112)", "about": "Part of a network of reactions for the thermal atomic layer deposition of MoSi2 on itself. The slab was cut from the crystal at rev-vdW-DF2's lattice (a = 3.215, c = 7.867 Å), and is 8.3 Å thick, with its lowest 57% of atoms held and Si outermost. In rev-vdW-DF2 it had the lowest surface energy of 19 endings of 9 low-index faces that aren't polar, each in its smallest cell, at chemical potentials midway between those of the film's equilibria with its two neighbouring solids. In rev-vdW-DF2's tests of this slab with Cl, CO and an adatom, a finer k-mesh than the energies' moved an energy of adsorption by up to 0.02 eV (1.8%), a wider cell (where the site was the same) by 0.03 eV (2.3%), and more held layers by 0.09 eV (7.4%), where the percentages are of those energies' mean size. Its outer atoms shift off their symmetric places, in patterns that lie within 0.02 eV a cell of one another. The film is taken to be this form of the crystal, though it may grow in another, or be amorphous.", "method": "Plane-wave PAW DFT in our DFT code. rev-vdW-DF2 made the structures and vibrations, from starts that learned potentials proposed, and r²SCAN+rVV10, optB88-vdW and RPBE are single points on those structures. optB88-vdW is close kin to rev-vdW-DF2, so their agreement shows little, and RPBE has no dispersion, so it binds large fragments too weakly. A star marks what is adsorbed. Each fragment is alone in its cell on a clean face, where a film that grows is crowded and rough. Energies are electronic, with no zero-point energy unless they say so. The slab is Mo24Si60, with its lowest 48 atoms held, in a cell of 1.24 nm² by 27.5 Å, with a dipole correction. Its k-mesh is 2×2 shifted for structures and 3×3 for energies, which are extrapolated from a Gaussian smearing of 0.2 eV. Each energy had a search for lower electronic states. rev-vdW-DF2's also tested for a magnet, and the other methods have spin only where it found one. Wavenumbers are with the slab held still, so by the reduced mass the stretch of a bond to one of its atoms is too low, by up to about half where that atom is much the lighter. Reactants and products are each at their lowest found, and apart, from runs that aren't among those timed here. For a metal complex that any cycle doses, a whole silane, H2, O2, O3 and N2O, that is only among the forms in which it lands from the gas. Free molecules and solids were relaxed in rev-vdW-DF2 too, in cells and meshes of their own, and each method has one cutoff for them and the slab. Atoms count as bonded within 1.22 times the sum of their covalent radii plus 0.1 Å, and hollows of different stacking aren't told apart.", "search": "The learned potential PET-MAD began 18 scans and 40 guesses with the bonds half made, and refined the lowest, which it also tried at 24 other places. Another learned potential climbed from 32 copies of the lowest tops. DFT tried 3 of the lowest paths, and a lower one may exist. Moves between sites and conformers are taken to be faster than the step. One calculator jumped between all these structures, which is the likely cause of any warning on its trajectory's energy.", "known_errors": ["Against 15 barriers of small molecules on Ru, Rh, Ir and NiAl, derived from measurements (three are those of functionals that match molecular beams, one of them RPBE), the mean absolute error was 0.41 eV (46% of the mean size) in rev-vdW-DF2, 0.50 (55%) in r²SCAN+rVV10, 0.35 (39%) in optB88-vdW and 0.16 (18%) in RPBE. On average rev-vdW-DF2 put the 7 from the gas 0.56 eV (77%) too low, the 5 splittings on the surface 0.29 eV (31%) too low and the 3 recombinations 0.28 eV (22%) too high. In rev-vdW-DF2, 29 differences between them of over 0.2 eV (0.87 on average) were 58% off, and 86% had the right sign. So rev-vdW-DF2 missed our pass mark (0.2 eV and 25%, with differences under 50% off and 85% right in sign). RPBE met it. Trends between faces are barely tested. No measured case had a halogen, a precursor or a large ligand, or was on Mo or a silicide.", "A random 162 steps were searched again on PET-MAD alone, about three times as hard and from another seed. In rev-vdW-DF2 its top was over 0.1 eV lower (about 14% of a typical barrier) in 24, and that much higher in 11. Only 10 of the lower ones were converged saddles that lead to the products, and those were at most 0.5 eV lower.", "As a test of the program alone, VASP made r²SCAN+rVV10 single points on the same structures for 1099 steps of smaller fragments without spin. Its barriers differed from our DFT code's by a mean 0.004 eV (0.6% of their mean size), and by at most 0.03."], "outcome": "The top is a saddle that was converged on DFT's forces, with a negative curvature along its mode. DFT relaxations from its two sides gave the structures before and after it. Those could stop at 0.05 eV/Å, so either may be a shelf and no true minimum.", "top_above_the_reactants_eV": {"rev-vdW-DF2": 0.57, "r²SCAN+rVV10": 0.71, "optB88-vdW": 0.57, "RPBE": 0.86, "range": "0.29 eV, 43% of their mean size (0.14 eV without RPBE)"}, "top_above_the_free_molecule_eV": {"rev-vdW-DF2": 0.03, "r²SCAN+rVV10": 0.15, "optB88-vdW": -0.08, "RPBE": 1.07, "range": "1.15 eV, 346% of their mean size (0.23 eV without RPBE)", "signs": "differ"}, "reaction_energy_eV": {"rev-vdW-DF2": -1.41, "r²SCAN+rVV10": -1.52, "optB88-vdW": -1.43, "RPBE": -1.3, "range": "0.22 eV, 16% of their mean size (0.11 eV without RPBE)", "signs": "agree"}, "rates": {"about": "By transition-state theory, at kT/h over the highest in free energy of the top and the two sides, with no tunnelling, diffusion or count of equivalent paths. Where two fragments meet, a constant is per site, and is to be multiplied by both coverages. The adsorbate's atoms vibrate harmonically on a rigid slab, with imaginary modes and those under 50 cm⁻¹ raised to that, which understates the entropy of what is loosely bound.", "°C": [200, 300, 400], "forward": {"rev-vdW-DF2_zero_point_change_to_the_top_eV": -0.03, "rev-vdW-DF2_prefactor_over_the_top_at_300_°C_per_s": "3.4e+12", "log10_rate_constant_per_s": {"rev-vdW-DF2": [6.7, 7.8, 8.5], "r²SCAN+rVV10": [5.2, 6.5, 7.4], "optB88-vdW": [6.7, 7.8, 8.5], "RPBE": [3.7, 5.2, 6.3], "range": [3.0, 2.6, 2.2], "range_without_RPBE": [1.5, 1.3, 1.1]}}, "backward": {"rev-vdW-DF2_zero_point_change_to_the_top_eV": -0.01, "rev-vdW-DF2_prefactor_over_the_top_at_300_°C_per_s": "2.5e+12", "log10_rate_constant_per_s": {"rev-vdW-DF2": [-8.6, -4.9, -2.3], "r²SCAN+rVV10": [-11.2, -7.1, -4.2], "optB88-vdW": [-8.7, -5.0, -2.4], "RPBE": [-10.4, -6.4, -3.6], "range": [2.6, 2.2, 1.9], "range_without_RPBE": [2.6, 2.2, 1.9]}}, "from_the_gas": {"about": "Of an ideal gas that is trapped at every collision, and then either leaves or takes this step, on 15 sites a nm².", "collisions_per_site_and_s_at_10_Pa": [4800.0, 4400.0, 4000.0], "log10_chance_per_collision": {"rev-vdW-DF2": [-5.1, -4.9, -4.6], "r²SCAN+rVV10": [-6.4, -5.9, -5.5], "optB88-vdW": [-3.9, -3.9, -3.8], "RPBE": [-16.2, -14.0, -12.4], "range": [12.3, 10.1, 8.6], "range_without_RPBE": [2.5, 2.0, 1.7]}}}, "in_rev-vdW-DF2": {"apart": {"SiBr3CH3*": "no bond to the slab", "Br*": "Br to 1 Si", "SiBr2CH3*": "Si to 1 Si"}, "along_the_path": {"before": {"eV_against_the_top_on_the_structures_mesh": -0.55, "parting_Si5–Br6_Å": 2.24, "bonded": "no bond to the slab"}, "top": {"eV_against_the_top_on_the_structures_mesh": 0.0, "parting_Si5–Br6_Å": 2.36, "bonded": "Si to 1 Si"}, "after": {"eV_against_the_top_on_the_structures_mesh": -1.9, "parting_Si5–Br6_Å": 4.66, "bonded": "Si to 1 Si; Br to 1 Si"}}, "at_the_top": {"bonds_to_the_slab_Å": {"Si5–Si(s)": [2.7]}, "own_bonds_Å": {"C1–H2": 1.1, "C1–H3": 1.1, "C1–H4": 1.1, "C1–Si5": 1.88, "Si5–Br6": 2.36, "Si5–Br7": 2.35, "Si5–Br8": 2.3}, "bader_charge_e": -0.3, "bader_charges_e": {"C1": -0.7, "H2": 0.02, "H3": 0.02, "H4": 0.05, "Si5": 2.16, "Br6": -0.6, "Br7": -0.61, "Br8": -0.64}, "work_function_eV": {"clean": 4.58, "with_it": 5.5}, "largest_move_of_a_slab_atom_Å": 0.21, "wavenumbers_cm-1": "50i 18 20 23 46 54 80 97 123 144 161 189 257 318 342 676 774 786 1220 1382 1399 2944 3023 3041", "structure_Å": "C1 0.00 0.00 3.05; H2 0.43 -0.91 2.62; H3 -0.92 0.25 2.51; H4 -0.23 -0.18 4.11; Si5 1.23 1.41 2.90; Br6 0.18 3.48 2.51; Br7 3.42 0.65 2.49; Br8 1.70 1.95 5.09; Si(s) 1.17 1.28 0.21"}}, "notes": ["SiBr3CH3* is taken as it lands from the gas, with no full bond from its Si to the slab. A form with one may be much lower, and may be the one in which it lands on another face.", "In RPBE the reactant lies above the free molecule at this structure, so that method's rates here mean little."], "run_times": ["a search for a fragment's poses with the learned potential PET-MAD (92 atoms): 768 s on 16 vCPUs (AMD EPYC).", "a search for a step's saddles with the learned potential PET-MAD (92 atoms): 1,089 s on 16 vCPUs (AMD EPYC).", "rev-vdW-DF2 search for a saddle and its ends in our DFT code, with the learned potential PET-MAD choosing the steps, 2 runs (92 atoms): 650 to 1,085 s each on 16 vCPUs (AMD EPYC).", "rev-vdW-DF2 relaxation of a slab in our DFT code (84 atoms): 23 s on 16 vCPUs (AMD EPYC).", "rev-vdW-DF2 single point on a slab in our DFT code, with a search for lower electronic states, 3 runs (84 to 92 atoms): 18 to 380 s each on 16 vCPUs (AMD EPYC).", "r²SCAN+rVV10 single point on a slab in our DFT code, with a search for lower electronic states, 2 runs (84 to 92 atoms): 123 to 161 s each on 16 vCPUs (AMD EPYC).", "optB88-vdW single point on a slab in our DFT code, with a search for lower electronic states, 2 runs (84 to 92 atoms): 34 to 52 s each on 16 vCPUs (AMD EPYC).", "RPBE single point on a slab in our DFT code, with a search for lower electronic states, 2 runs (84 to 92 atoms): 23 to 59 s each on 16 vCPUs (AMD EPYC).", "searches for saddles and their ends with a learned potential, and not DFT (92 atoms): 11 s on one shared H100.", "rev-vdW-DF2 force constants of an adsorbate by finite differences in our DFT code, 2 runs (92 atoms): 418 to 525 s each on 16 vCPUs (AMD EPYC)."]}